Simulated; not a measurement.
{"formula": "Nb2AsP", "space_group": "Imm2", "property": "Bader charges", "method": {"name": "r²SCAN, with Bader's analysis of the density", "program": "our DFT code", "known_error": "In our tests on over 100 crystals, our DFT code's and VASP's mean charges of an element differed by 0.01 e in the median, and by about 0.3 e at most, in perchlorates, where our DFT code's match a calculation with all the electrons."}, "notes": ["A Bader charge is not an oxidation state: in a salt it's usually smaller, and in an alloy it also counts how the atoms share the space.", "Our own script averages the atoms' charges, and gives any maximum of the density on a bond between two like atoms of a non-metal or metalloid to those atoms.", "Electrons between the atoms, as in an electride, count as an atom's unless the density has a maximum there."], "values": {"mean_charges_e": {"Nb": 1.18, "As": -1.09, "P": -1.26}, "mean_basin_volumes_Å3": {"Nb": 14.5, "As": 19.6, "P": 18.5}}, "structure": {"cell": {"a": 3.38, "b": 3.417, "c": 11.616}, "sites": [["Nb", "2a", 0, 0, 0], ["Nb", "2b", 0, 0.5, 0.2415], ["As", "2a", 0, 0, 0.4128], ["P", "2b", 0, 0.5, 0.6631]], "relaxed_in": "r²SCAN", "starting_structure": "a calculated one from the Open Quantum Materials Database"}, "ground_state": {"method": "r²SCAN", "program": "our DFT code", "energy_above_hull_meV_per_atom": 8, "magnetic_order": "none"}, "run_times": {"this_property": ["Our DFT code, r²SCAN single point with Bader charges (4 atoms, 3,087 k-points): 38 s on 4 vCPUs (AMD EPYC)."]}}